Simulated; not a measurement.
{"reaction": "[GeF₃(OH)₂]⁻ + HF ⇌ [GeF₄(OH)(H₂O)]⁻", "what": "Exchange of hydroxide, oxide or water for HF, to give Ge(IV) with 4 × fluoride, at a net charge of −1", "ligand": {"name": "fluoride", "as_a_neutral_molecule": "HF", "SMILES_without_its_movable_protons,_and_with_its_donors_numbered": "[F-:1]"}, "about": "An equilibrium in water at 25 °C and infinite dilution, of the sort that decides what wet etches, cleans and polishes dissolve and keep in solution. A complex here has one central atom, and is given in its lowest form found, with whatever number of bound waters that has. Ions and ligands are crossed to fill series, so many of these species would really precipitate, polymerise or react further, or form too slowly to be seen, and none of that is considered.", "series": ["Exchange of hydroxide, oxide or water for HF, to give M(IV) with 4 × fluoride, at a net charge of −1", "Exchange of hydroxide, oxide or water for L, with a charge of 0, to give Ge(IV) with 4 × L, at a net charge of −1", "Exchange of hydroxide, oxide or water for HF, to give Ge(IV) with n × fluoride, at a net charge of −1", "Exchange of hydroxide, oxide or water for HF, to give Ge(IV) with 4 × fluoride, at a net charge of q"], "method": {"solvent": "There are two models of the water, both inside a continuum. The fuller one gives each solute 12 explicit outer waters, beyond any that are bound to its centre. The other has no outer waters. The continuum has no hydrogen bonds, and hydrates small or highly charged ions too weakly, so without outer waters a reaction that neutralises charge is often too favourable by many powers of ten.", "structures": "The learned potential OrbMol-v2, with a cheap continuum and corrections from DFT, searched the number of bound waters, the donors, the protons' places, the shape and the conformation. The lowest forms were then relaxed in B3LYP-D4 by PySCF, in C-PCM water with SMD's radii, with def2-SVP on H to F, def2-TZVP on heavier atoms (less the main groups' f functions), and diffuse functions on N, chalcogens and halogens. They were ranked by their free energy in ωB97M-V, the main method, less 8 kJ/mol for each bound water, which is our estimate of its gain from outer waters. The lowest was given outer waters, as were any close second and any likely form with one or two more bound waters, which may last only among outer ones. The lowest of those was then taken, by that method and the potential's vibrations, or by DFT's own where those were in doubt. It's used in every method. The model with no outer waters uses the form from which that cluster was begun, which needn't be its own lowest. Except under its clusters, a species is described below as it is with no outer waters.", "outer_waters": "The learned potential searched about 250 arrangements of the outer waters on that form, and B3LYP-D4 relaxed the whole of the likeliest cluster in which the solute keeps its protons and ligands. Its vibrations are from one-sided differences of DFT's forces, less the potential's estimate of their anharmonic error. A solute X has the chemical potential of X(H₂O)₁₂, less that of (H₂O)₁₂ at a twelfth of the liquid's concentration. One minimum so stands for the liquid's many arrangements. Bound waters may come off as it relaxes, which leaves more than 12 outer ones, and those further ones are subtracted at water's own chemical potential. The solute's conformation isn't searched again among the waters, so it may keep an inner hydrogen bond that they would really open. A free ligand, or an ion with only water's ligands, usually has the mean of two or three independent searches. Any CCSD(T) value with outer waters is ωB97M-V's, plus what CCSD(T) changes in the reaction without them, in which each proton is for this counted as H₃O⁺ less H₂O. There is none if a species has another form among the waters.", "free_energies": "All methods share the terms for nuclear motion: a rigid rotor with B3LYP-D4's unscaled harmonic vibrations, from differences of its forces, with Grimme's free-rotor entropy for modes under about 100 cm⁻¹. Small imaginary wavenumbers, which waters' nearly free turns often give, count as real. The terms include the spin's multiplicity and the symmetry number, which for a complex and its clusters is that of its donors on the nearest ideal polyhedron, halved if it's chiral and its ligand isn't. A linear complex has the whole molecule's, if that is larger. Other forms, conformers and orbital degeneracy aren't counted. Solutes are at 1 mol/L, and water is the pure liquid.", "energies": "Final energies are single points by PySCF, in the def2-TZVPD basis with density fitting, in SMD's continuum of water at 25 °C, with SMD18's radii for Br and I and at least 2 Å for each metal. Elements past Kr have def2's scalar-relativistic core potentials, and there is no other relativity, no spin–orbit coupling and no counterpoise correction. The second continuum is C-PCM, with 1.2 times the van der Waals radii (1.32 Å for H, and at least 2.4 Å for metals) and no surface tensions. The values in a vacuum are on the same structures. There most ions with two or more negative charges don't bind their last electrons, which only the basis holds in. CCSD(T) is a composite estimate of its basis limit in a vacuum, with ωB97M-V's solvation energy added: Hartree–Fock in quadruple zeta, MP2's correlation extrapolated from triple and quadruple zeta (both by PySCF), and Psi4's DLPNO-CCSD(T) less its local MP2 in triple zeta, with its normal cut-offs, but for a tight one on pairs and looser ones on triples. The bases are jun-cc-pV(n+d)Z for H, B to F and Al to Cl, cc-pwCVnZ for the d block, and aug-cc-pwCVnZ less its highest diffuse shell for the heavier p block, with core potentials from Cu on. The d block's outer cores and the heavier p block's d shells are correlated, and other cores are frozen. On 14 small reactions of ours, the local approximation was 0.014 eV (0.6% of their mean size) from canonical CCSD(T) on average, and at most 0.04 eV (3%), and bound every complex a little too weakly.", "water": "With outer waters, a water molecule's chemical potential is the step from (H₂O)₁₂ to (H₂O)₁₃, by the means of about 16 searches of each. Without them, it's that of one molecule in the continuum, at 55.34 mol/L.", "properties": "Charges, spins and Wiberg's bond orders are of ωB97M-V's orbitals in SMD, in intrinsic atomic orbitals that are built on the free atoms' Hartree–Fock orbitals. The frontier levels are that calculation's too, where the lowest empty one is often a diffuse state, and the dipole is about the centre of mass.", "tests": "Of 464 species that were searched again with twice the starts, 13 came out over 14 kJ/mol lower with outer waters, which is 2.5 powers of ten in a constant, and 13 as much higher. The largest fall was 25 kJ/mol. Of 925 searches of outer waters on ions that had several, 1 ended over 25 kJ/mol above their middle one, or the lower of two. Such a stray is left out, but wouldn't be noticed in a complex with a ligand, which nearly always has only one. In 189 reactions with no outer waters, ωB97M-V/def2-QZVPPD was 2.9 kJ/mol from the main method on average (4.2% of their free energies' mean size). In 189 reactions with no outer waters, ωB97M-V by Psi4 was 0.9 kJ/mol from the main method on average (1.3% of their free energies' mean size).", "runs": "The runs below include those on rival forms, whose warnings needn't apply to the forms that are used."}, "results": [{"model": "with 12 outer waters", "equation": "[GeF₃(OH)₂]⁻ + HF ⇌ [GeF₄(OH)(H₂O)]⁻", "known_error": "We found too few measured constants of this sort to check it. As a rough guide, this is the check of our binding constants. Against 553 binding constants that were measured, or follow from measured constants, ωB97M-V's values with 12 outer waters were 2.5 powers of ten off on average (50% of their mean size), with a mean error of +1.8.", "scatter": "Independent searches of one solute's outer waters scatter by about 6 kJ/mol, which here is a standard deviation of about 1.5 in the value.", "log₁₀ K of exchange": {"ωB97M-V": 5.6, "PBE0-D3(BJ)": 3.2, "r²SCAN-D4": 5.1, "CCSD(T)": 2.9}, "agreement": "The 4 methods agree in sign, and span 2.7, or 48% of ωB97M-V's value. They share the structures and the model of the water, whose errors aren't in that spread."}, {"model": "with no outer waters", "equation": "[GeF₃(OH)₂]⁻ + HF ⇌ [GeF₄(OH)(H₂O)]⁻", "known_error": "We found too few measured constants of this sort to check it. As a rough guide, this is the check of our binding constants. Against 553 binding constants that were measured, or follow from measured constants, ωB97M-V's values with no outer waters were 9.3 powers of ten off on average (185% of their mean size), with a mean error of +9.3.", "log₁₀ K of exchange": {"ωB97M-V": 3.9, "PBE0-D3(BJ)": 2.7, "r²SCAN-D4": 4.8, "LC-ωPBE-D3(BJ)": 2.9, "CCSD(T)": 1.2}, "agreement": "The 5 methods agree in sign, and span 3.6, or 92% of ωB97M-V's value. They share the structures and the model of the water, whose errors aren't in that spread.", "in_another_continuum": {"ωB97M-V in C-PCM": 2.9}}], "free_energy's_parts_kJ_per_mol": {"ωB97M-V energy in a vacuum": -24.0, "ωB97M-V SMD solvation": -36.9, "B3LYP-D4 nuclear motion, with spin and symmetry": 38.8, "total with no outer waters": -22.1, "ωB97M-V change to the model with outer waters": -9.8, "total with 12 outer waters": -31.8}, "species": [{"species": "[GeF₃(OH)₂]⁻", "spin": "singlet", "coordination_number": 5, "shape": "trigonal bipyramidal", "opposite_each_other": ["F and F"], "bonds_to_the_centre": [{"donor": "F", "B3LYP-D4_lengths_Å": [1.787, 1.828, 1.856], "ωB97M-V_bond_orders": [0.58, 0.51, 0.49]}, {"donor": "OH", "B3LYP-D4_lengths_Å": [1.793, 1.793], "ωB97M-V_bond_orders": [0.74, 0.74]}], "ωB97M-V_charges_e": {"Ge": 1.85, "F, on average": -0.63, "OH, on average": -0.48}, "most_positive_proton": {"on": "O", "ωB97M-V_charge_e": 0.408, "B3LYP-D4_bond_length_Å": 0.971}, "ωB97M-V_levels_eV": {"highest filled": -11.486, "lowest empty": 0.697}, "ωB97M-V_dipole_D": 4.01, "ωB97M-V_SMD_solvation_energy_kJ_per_mol": -253.1, "CCSD_T1_diagnostic": 0.0134, "B3LYP-D4_zero_point_energy_kJ_per_mol": 89.1, "symmetry_number": 2, "searched": {"relaxations by the learned potential": 352, "constitutions ranked by DFT": 7, "forms that DFT began to relax": 11}, "other_forms": [{"form": "[GeF₃(OH)₂(H₂O)]⁻", "spin": "singlet", "shape": "octahedral", "donors": {"F": 3, "OH": 2, "H₂O": 1}, "free_energy_above_it_with_no_outer_waters_kJ_per_mol": {"ωB97M-V": 24.1, "PBE0-D3(BJ)": 29.9, "r²SCAN-D4": 21.6, "LC-ωPBE-D3(BJ)": 30.9}}], "forms_compared_with_outer_waters": {"about": "Each is from its own search, and as DFT left it. Their free energies are by ωB97M-V and the learned potential's vibrations, and are unsure by about 10 kJ/mol. ", "forms": [{"form": "[GeF₃(OH)₂]⁻", "spin": "singlet", "shape": "trigonal bipyramidal", "donors": {"F": 3, "OH": 2}, "free_energy_kJ_per_mol": 0}, {"form": "[GeF₃(OH)₂(H₂O)]⁻", "spin": "singlet", "shape": "octahedral", "donors": {"F": 3, "OH": 2, "H₂O": 1}, "free_energy_kJ_per_mol": 3}]}, "its_clusters_with_outer_waters": [{"hydrogen_bonds_given_to_the_outer_waters": 2, "hydrogen_bonds_taken_from_them": 5, "ωB97M-V_charge_on_them_e": -0.11, "B3LYP-D4_bonds_to_the_centre_Å": {"F": [1.779, 1.861, 1.869], "OH": [1.774, 1.781]}, "ωB97M-V_chemical_potential_less_that_with_no_outer_waters_kJ_per_mol": 8.7}]}, {"species": "HF", "spin": "singlet", "most_positive_proton": {"on": "F", "ωB97M-V_charge_e": 0.511, "B3LYP-D4_bond_length_Å": 0.936}, "ωB97M-V_most_negative_donor's_charge_e": -0.51, "ωB97M-V_levels_eV": {"highest filled": -14.327, "lowest empty": 2.126}, "ωB97M-V_dipole_D": 2.17, "ωB97M-V_SMD_solvation_energy_kJ_per_mol": -17.9, "CCSD_T1_diagnostic": 0.01, "B3LYP-D4_zero_point_energy_kJ_per_mol": 23.4, "symmetry_number": 1, "searched": {"relaxations by the learned potential": 88, "constitutions ranked by DFT": 1, "forms that DFT began to relax": 1}, "its_clusters_with_outer_waters": [{"hydrogen_bonds_given_to_the_outer_waters": 1, "hydrogen_bonds_taken_from_them": 2, "ωB97M-V_charge_on_them_e": 0.17, "ωB97M-V_chemical_potential_less_that_with_no_outer_waters_kJ_per_mol": -12.1}, {"hydrogen_bonds_given_to_the_outer_waters": 1, "hydrogen_bonds_taken_from_them": 1, "ωB97M-V_charge_on_them_e": 0.16, "ωB97M-V_chemical_potential_less_that_with_no_outer_waters_kJ_per_mol": -9.1}, {"hydrogen_bonds_given_to_the_outer_waters": 1, "hydrogen_bonds_taken_from_them": 2, "ωB97M-V_charge_on_them_e": 0.17, "ωB97M-V_chemical_potential_less_that_with_no_outer_waters_kJ_per_mol": -8.6}]}, {"species": "[GeF₄(OH)(H₂O)]⁻", "spin": "singlet", "coordination_number": 6, "shape": "octahedral", "opposite_each_other": ["F and F", "F and H₂O", "F and OH"], "bonds_to_the_centre": [{"donor": "F", "B3LYP-D4_lengths_Å": [1.812, 1.821, 1.824, 1.831], "ωB97M-V_bond_orders": [0.54, 0.53, 0.52, 0.51]}, {"donor": "OH", "B3LYP-D4_lengths_Å": [1.827], "ωB97M-V_bond_orders": [0.67]}, {"donor": "H₂O", "B3LYP-D4_lengths_Å": [2.123], "ωB97M-V_bond_orders": [0.31]}], "ωB97M-V_charges_e": {"Ge": 1.85, "F, on average": -0.63, "OH": -0.52, "H₂O": 0.21}, "most_positive_proton": {"on": "O", "ωB97M-V_charge_e": 0.442, "B3LYP-D4_bond_length_Å": 0.973}, "ωB97M-V_levels_eV": {"highest filled": -11.133, "lowest empty": 0.711}, "ωB97M-V_dipole_D": 7.96, "ωB97M-V_SMD_solvation_energy_kJ_per_mol": -308.0, "CCSD_T1_diagnostic": 0.0131, "B3LYP-D4_zero_point_energy_kJ_per_mol": 123.8, "symmetry_number": 1, "searched": {"relaxations by the learned potential": 352, "constitutions ranked by DFT": 8, "forms that DFT began to relax": 11}, "other_forms": [{"form": "[GeF₄(OH)]⁻", "spin": "singlet", "shape": "trigonal bipyramidal", "donors": {"F": 4, "OH": 1}, "free_energy_above_it_with_no_outer_waters_kJ_per_mol": {"ωB97M-V": -3.5, "PBE0-D3(BJ)": -9.4, "r²SCAN-D4": -0.9, "LC-ωPBE-D3(BJ)": -9.4}}], "B3LYP-D4_harmonic_wavenumbers_cm⁻¹": "118 165 169 174 236 244 258 279 292 300 313 316 464 531 550 570 580 630 685 937 1569 3724 3799 3800", "B3LYP-D4_atoms_Å": "Ge 0.000 0.000 0.000; F -1.619 0.661 -0.516; F 0.055 -0.962 -1.545; F 1.531 -0.854 0.529; F 0.913 1.387 -0.728; O -0.261 0.701 1.666; O -1.032 -1.724 0.686; H -1.705 -1.514 1.357; H 0.492 0.472 2.231; H -1.494 -2.207 -0.021", "forms_compared_with_outer_waters": {"about": "Each is from its own search, and as DFT left it. Their free energies are by ωB97M-V and the learned potential's vibrations, and are unsure by about 10 kJ/mol. ", "forms": [{"form": "[GeF₄(OH)(H₂O)]⁻", "spin": "singlet", "shape": "octahedral", "donors": {"F": 4, "OH": 1, "H₂O": 1}, "free_energy_kJ_per_mol": 0}, {"form": "[GeF₄(OH)]⁻", "spin": "singlet", "shape": "trigonal bipyramidal", "donors": {"F": 4, "OH": 1}, "free_energy_kJ_per_mol": 21}]}, "its_clusters_with_outer_waters": [{"hydrogen_bonds_given_to_the_outer_waters": 3, "hydrogen_bonds_taken_from_them": 7, "ωB97M-V_charge_on_them_e": -0.08, "B3LYP-D4_bonds_to_the_centre_Å": {"F": [1.828, 1.838, 1.838, 1.844], "OH": [1.836], "H₂O": [1.98]}, "ωB97M-V_chemical_potential_less_that_with_no_outer_waters_kJ_per_mol": -11.0}], "the_first_cluster's_B3LYP-D4_atoms_Å": "Ge 0.000 0.000 0.000; F -1.769 0.470 -0.227; F 0.043 -0.431 -1.786; F 1.764 -0.507 0.106; F 0.488 1.713 -0.407; O -0.091 0.323 1.805; O -0.556 -1.879 0.285; H -1.116 -2.012 1.126; H 0.276 -0.428 2.329; H -1.121 -2.292 -0.460; O 1.408 -3.711 1.198; H 1.039 -4.602 1.297; H 0.701 -3.184 0.769; O -2.641 0.297 2.823; H -1.731 0.412 2.450; H -2.562 0.545 3.756; O -0.589 -4.311 -3.224; H -0.311 -5.173 -2.878; H 0.206 -3.722 -3.131; O 1.412 -2.505 -2.954; H 0.916 -1.745 -2.586; H 2.071 -2.705 -2.248; O -3.181 -0.607 -2.289; H -2.719 -0.137 -1.560; H -4.126 -0.501 -2.100; O -3.616 -3.890 0.712; H -3.153 -3.626 -0.119; H -4.541 -3.634 0.578; O -2.062 -2.352 2.361; H -2.468 -1.479 2.578; H -2.744 -2.889 1.888; O 0.627 -1.937 3.337; H 1.078 -2.556 2.727; H -0.308 -2.208 3.265; O 0.164 2.635 3.208; H 0.147 1.785 2.700; H 1.103 2.817 3.363; O 3.134 -2.712 -0.770; H 2.677 -3.300 -0.131; H 2.796 -1.833 -0.504; O -0.684 3.901 0.839; H -0.424 3.604 1.738; H -0.332 3.184 0.275; O -2.133 -2.979 -1.436; H -2.564 -2.209 -1.884; H -1.638 -3.495 -2.126"}], "run_times": ["a search by a learned potential (OrbMol-v2, with a cheap continuum), with single points by B3LYP-D4 in C-PCM water in PySCF, 4 runs (2 to 10 atoms): 18 to 73 s each on 8 vCPUs (AMD EPYC).", "relaxation of the likeliest forms by B3LYP-D4 in C-PCM water, in PySCF, 5 runs (2 to 10 atoms): 16 to 308 s each on 4 vCPUs (AMD EPYC).", "a search by a learned potential (OrbMol-v2, with a cheap continuum), with single points and forces by B3LYP-D4 in C-PCM water in PySCF, 2 runs (10 to 11 atoms): 87 to 154 s each on 8 vCPUs (AMD EPYC, Intel Xeon).", "relaxation of the likeliest forms by B3LYP-D4 in C-PCM water, in PySCF (11 atoms): 195 s on 8 vCPUs (Intel Xeon).", "vibrations by B3LYP-D4 in C-PCM water, in PySCF, 6 runs (2 to 11 atoms): 5 to 252 s each on 4 vCPUs (AMD EPYC, Intel Xeon).", "def2-TZVPD single points in PySCF, in four functionals in SMD water, and in ωB97M-V also in C-PCM and a vacuum, 14 runs (2 to 11 atoms): 9 to 293 s each on 4 vCPUs (AMD EPYC, Intel Xeon).", "a search for forms with more bound waters by a learned potential (OrbMol-v2, with a cheap continuum), with single points by B3LYP-D4 in C-PCM water in PySCF (11 atoms): 42 s on 8 vCPUs (AMD EPYC).", "a search of outer waters by a learned potential (OrbMol-v2, with a cheap continuum), 7 runs (38 to 47 atoms): 374 to 969 s each on 32 vCPUs (AMD EPYC, Intel Xeon).", "relaxation with outer waters by B3LYP-D4 in C-PCM water, in PySCF, 7 runs (38 to 47 atoms): 313 to 1,116 s each on 16 vCPUs (AMD EPYC, Intel Xeon).", "def2-TZVPD single points in PySCF, in three functionals in SMD water, 4 runs (43 to 47 atoms): 620 to 777 s each on 16 vCPUs (AMD EPYC, Intel Xeon).", "vibrations with outer waters by B3LYP-D4 in C-PCM water, in PySCF, 6 runs (38 to 46 atoms): 856 to 2,212 s each on 32 vCPUs (AMD EPYC, Intel Xeon).", "def2-TZVPD single points in PySCF, in three functionals in SMD water, 3 runs (38 atoms): 551 to 857 s each on 8 vCPUs (AMD EPYC, Intel Xeon)."]}